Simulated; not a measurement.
{"formula": "Sr2ScVO6", "space_group": "Fm-3m", "property": "Bader charges", "method": {"name": "r²SCAN, with Bader's analysis of the density", "program": "our DFT code", "known_error": "In our tests on over 100 crystals, our DFT code's and VASP's mean charges of an element differed by 0.01 e in the median, and by about 0.3 e at most, in perchlorates, where our DFT code's match a calculation with all the electrons."}, "notes": ["A Bader charge is not an oxidation state: in a salt it's usually smaller, and in an alloy it also counts how the atoms share the space.", "Our own script averages the atoms' charges, and gives any maximum of the density on a bond between two like atoms of a non-metal or metalloid to those atoms.", "The remaining notes are on the crystal's structure and ground state.", "The gap in r²SCAN is typically 20 to 30% too narrow, by our tests."], "values": {"mean_charges_e": {"Sr": 1.64, "Sc": 2.07, "V": 2.4, "O": -1.29}, "mean_basin_volumes_Å3": {"Sr": 15.9, "Sc": 7.9, "V": 6.0, "O": 12.8}}, "structure": {"cell": {"a": 7.877}, "sites": [["Sr", "8c", 0.25, 0.25, 0.25], ["Sc", "4a", 0, 0, 0], ["V", "4b", 0.5, 0.5, 0.5], ["O", "24e", 0.2624, 0, 0]], "relaxed_in": "r²SCAN", "starting_structure": "a calculated one from the Alexandria database"}, "ground_state": {"method": "r²SCAN", "program": "our DFT code", "energy_above_hull_meV_per_atom": 66, "magnetic_order": "none"}, "run_times": {"this_property": ["Our DFT code, r²SCAN single point with Bader charges (10 atoms, 7×7×7 k-mesh): 8 s on 4 vCPUs (AMD EPYC)."]}}